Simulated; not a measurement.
{"formula": "Ba3Ag2Te4", "space_group": "C2/m", "property": "Bader charges", "method": {"name": "r²SCAN+rVV10, with Bader's analysis of the density", "program": "our DFT code", "known_error": "In our tests on over 100 crystals, our DFT code's and VASP's mean charges of an element differed by 0.01 e in the median, and by about 0.3 e at most, in perchlorates, where our DFT code's match a calculation with all the electrons."}, "notes": ["Sites are numbered by element in the order of the structure's list, and are given only where an element's atoms differ by 0.05 e or more.", "A Bader charge is not an oxidation state: in a salt it's usually smaller, and in an alloy it also counts how the atoms share the space.", "Our own script averages the atoms' charges, and gives any maximum of the density on a bond between two like atoms of a non-metal or metalloid to those atoms.", "The values leave out spin–orbit coupling.", "The remaining notes are on the crystal's structure and ground state.", "r²SCAN+rVV10 puts Cu's and Ag's filled d levels too high, so such a compound's gap is typically 0.6 to 1.1 eV too narrow, and can close.", "With spin–orbit coupling a gap in r²SCAN+rVV10 is usually too narrow, so it needn't be nearer the real one than the gap without."], "values": {"mean_charges_e": {"Ag": 0.11, "Ba": 1.39, "Te": -1.1}, "charges_of_unlike_sites_e": {"Te1": -1.0, "Te2": -1.2}, "mean_basin_volumes_Å3": {"Ag": 23.1, "Ba": 28.7, "Te": 44.4}}, "structure": {"cell": {"a": 15.866, "b": 4.638, "c": 10.136, "beta": 123.75}, "sites": [["Ag", "4i", 0.3076, 0, 0.6138], ["Ba", "2a", 0, 0, 0], ["Ba", "4i", 0.3663, 0, 0.2836], ["Te", "4i", 0.0848, 0, 0.4021], ["Te", "4i", 0.3202, 0, 0.9065]], "relaxed_in": "r²SCAN+rVV10", "starting_structure": "a calculated one from the Alexandria database"}, "ground_state": {"method": "r²SCAN+rVV10", "program": "our DFT code", "energy_above_hull_meV_per_atom": 32, "magnetic_order": "none"}, "run_times": {"this_property": ["Our DFT code, r²SCAN+rVV10 single point with Bader charges (9 atoms, 135 k-points): 38 s on 4 vCPUs (AMD EPYC)."]}}